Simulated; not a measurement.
{"formula": "SiC", "space_group": "P3m1", "property": "Bader charges", "method": {"name": "r²SCAN, with Bader's analysis of the density", "program": "our DFT code", "known_error": "In our tests on over 100 crystals, our DFT code's and VASP's mean charges of an element differed by 0.01 e in the median, and by about 0.3 e at most, in perchlorates, where our DFT code's match a calculation with all the electrons."}, "notes": ["A Bader charge is not an oxidation state: in a salt it's usually smaller, and in an alloy it also counts how the atoms share the space.", "Our own script averages the atoms' charges, and gives any maximum of the density on a bond between two like atoms of a non-metal or metalloid to those atoms.", "The remaining notes are on the crystal's structure and ground state.", "The gap in r²SCAN is typically 20 to 30% too narrow, by our tests."], "caution": "The crystal's structure or ground state is in some doubt; see the notes after the results.", "values": {"mean_charges_e": {"Si": 2.88, "C": -2.88}, "mean_basin_volumes_Å3": {"Si": 4.3, "C": 16.4}}, "structure": {"cell": {"a": 3.079, "c": 52.865}, "sites": [["Si", "1a", 0, 0, 0], ["Si", "1a", 0, 0, 0.0953], ["Si", "1a", 0, 0, 0.238], ["Si", "1a", 0, 0, 0.4285], ["Si", "1a", 0, 0, 0.5238], ["Si", "1a", 0, 0, 0.7142], ["Si", "1a", 0, 0, 0.8095], ["Si", "1b", "1/3", "2/3", 0.0477], ["Si", "1b", "1/3", "2/3", 0.1905], ["Si", "1b", "1/3", "2/3", 0.3333], ["Si", "1b", "1/3", "2/3", 0.4761], ["Si", "1b", "1/3", "2/3", 0.619], ["Si", "1b", "1/3", "2/3", 0.7619], ["Si", "1b", "1/3", "2/3", 0.9048], ["Si", "1c", "2/3", "1/3", 0.1429], ["Si", "1c", "2/3", "1/3", 0.2856], ["Si", "1c", "2/3", "1/3", 0.3809], ["Si", "1c", "2/3", "1/3", 0.5714], ["Si", "1c", "2/3", "1/3", 0.6667], ["Si", "1c", "2/3", "1/3", 0.8571], ["Si", "1c", "2/3", "1/3", 0.9524], ["C", "1a", 0, 0, 0.0357], ["C", "1a", 0, 0, 0.131], ["C", "1a", 0, 0, 0.2738], ["C", "1a", 0, 0, 0.4642], ["C", "1a", 0, 0, 0.5595], ["C", "1a", 0, 0, 0.7499], ["C", "1a", 0, 0, 0.8453], ["C", "1b", "1/3", "2/3", 0.0835], ["C", "1b", "1/3", "2/3", 0.2262], ["C", "1b", "1/3", "2/3", 0.3691], ["C", "1b", "1/3", "2/3", 0.512], ["C", "1b", "1/3", "2/3", 0.6548], ["C", "1b", "1/3", "2/3", 0.7977], ["C", "1b", "1/3", "2/3", 0.9406], ["C", "1c", "2/3", "1/3", 0.1786], ["C", "1c", "2/3", "1/3", 0.3213], ["C", "1c", "2/3", "1/3", 0.4166], ["C", "1c", "2/3", "1/3", 0.6071], ["C", "1c", "2/3", "1/3", 0.7024], ["C", "1c", "2/3", "1/3", 0.8928], ["C", "1c", "2/3", "1/3", 0.9881]], "relaxed_in": "r²SCAN", "starting_structure": "a calculated one from the Materials Project"}, "ground_state": {"method": "r²SCAN", "program": "our DFT code", "energy_above_hull_meV_per_atom": 0, "magnetic_order": "none"}, "notes_on_the_results": {"notes": ["The remaining notes are on the crystal's structure and ground state.", "Another structure of this formula is level with the crystal within the error of its estimate. The estimate rests on a stored DFT result in VASP's r²SCAN, shifted by a fit to the scale of our DFT code's r²SCAN. Only the shift depends on a structure that a learned potential relaxed."]}, "run_times": {"this_property": ["Our DFT code, r²SCAN single point with Bader charges (42 atoms, 144 k-points): 26 s on 16 vCPUs (AMD EPYC)."]}}